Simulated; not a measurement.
{"formula": "MnAlO(PO4)", "space_group": "P2_1/c", "property": "band gap", "method": {"name": "HSE06, without phonons or spin–orbit coupling", "program": "dft", "known_error": "We have no test on such salts of divalent manganese, and in our tests on ten ionic halides without moments, to which it gave 4 to 6 eV, HSE06 was 1.1 to 2.6 eV narrower than the measured band gap."}, "notes": ["Excitations within a partly filled d shell can absorb light far below this gap.", "The remaining notes are on the crystal's structure and ground state.", "r²SCAN+U can choose the wrong magnetic order, or give one to a crystal that really has none."], "structure": {"cell": {"a": 7.203, "b": 10.587, "c": 5.548, "beta": 97.37}, "sites": [["Mn", "4e", 0.0172, 0.1446, 0.1201], ["Al", "4e", 0.3586, 0.1739, 0.5715], ["P", "4e", 0.2256, 0.5955, 0.9237], ["O", "4e", 0.092, 0.6801, 0.0472], ["O", "4e", 0.1247, 0.5448, 0.6819], ["O", "4e", 0.2689, 0.2319, 0.2857], ["O", "4e", 0.2852, 0.0157, 0.5945], ["O", "4e", 0.3968, 0.6729, 0.8767]], "relaxed_in": "r²SCAN+U (U = 1.7 eV on Mn)", "starting_structure": "a guess, made by putting other elements into another crystal's structure, and relaxing or resizing it with learned potentials"}, "values": {"band_gap_eV": 4.85, "gap_type": "direct", "valence_top_at": "Γ", "conduction_bottom_at": "Γ", "least_direct_gap_eV": 4.85, "sizes_of_the_largest_moments_within_atomic_spheres_μB": {"Mn": 4.24}}, "ground_state": {"method": "r²SCAN+U", "program": "dft", "energy_above_hull_meV_per_atom": 0, "band_gap_eV": 3.82, "magnetic_order": "antiferromagnetic"}, "run_times": {"this_property": ["HSE06 single point with band energies (32 atoms, 12 k-points, bands at 4 k-points, spin-polarised): 63 s on 16 vCPUs (AMD EPYC)."]}}